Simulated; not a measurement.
{"formula": "CdAsP", "space_group": "I2_12_12_1", "property": "infrared spectrum", "method": {"name": "r²SCAN, from the harmonic vibrations at Γ and the Born charges", "program": "dft", "known_error": "In our tests of r²SCAN on 200 measured infrared and Raman lines of 41 crystals, half of the frequencies were within 1.6% and nine in ten within 7%, soft ones worst, but no intensity was compared with a measurement."}, "notes": ["By symmetry, the optical modes are 3A, seen in Raman spectra alone; and 4B1 + 4B2 + 4B3, seen in both Raman and infrared spectra.", "Only a few kinds of bond are examined in naming a mode's motion, so it may also stretch others.", "The lines are at their harmonic, transverse frequencies. Stability away from Γ wasn't calculated. Intensities are areas, averaged over directions and for a mole of the formula as it's written. A relative one has the largest as 100, and is null where symmetry forbids the line. Brackets give the direction of the field that is absorbed. Only the main shares of the kinetic energy are given."], "values": {"infrared_active_lines": 12, "strongest_line_cm-1": 278, "its_intensity_km_per_mol": 84.1, "total_intensity_km_per_mol": 418, "highest_polar_longitudinal_frequency_cm-1": 365, "lines": [{"frequency_cm-1": 58, "symmetry": "B1 (∥ c)", "relative_intensity": 17, "raman_active": true, "kinetic_energy": "Cd 72%, As 16%"}, {"frequency_cm-1": 59, "symmetry": "B2 (∥ b)", "relative_intensity": 7, "raman_active": true, "kinetic_energy": "Cd 70%, As 25%"}, {"frequency_cm-1": 101, "symmetry": "B3 (∥ a)", "relative_intensity": 39, "raman_active": true, "kinetic_energy": "As 55%, Cd 28%, P 17%"}, {"frequency_cm-1": 112, "symmetry": "A", "relative_intensity": null, "raman_active": true, "kinetic_energy": "Cd 96%"}, {"frequency_cm-1": 123, "symmetry": "B2 (∥ b)", "relative_intensity": 47, "raman_active": true, "kinetic_energy": "Cd 74%, As 22%"}, {"frequency_cm-1": 137, "symmetry": "B1 (∥ c)", "relative_intensity": 72, "raman_active": true, "kinetic_energy": "Cd 68%, As 23%"}, {"frequency_cm-1": 172, "symmetry": "A", "relative_intensity": null, "raman_active": true, "kinetic_energy": "As 83%"}, {"frequency_cm-1": 187, "symmetry": "B3 (∥ a)", "relative_intensity": 72, "raman_active": true, "kinetic_energy": "As 82%, Cd 16%"}, {"frequency_cm-1": 198, "symmetry": "B1 (∥ c)", "relative_intensity": 45, "raman_active": true, "kinetic_energy": "As 92%"}, {"frequency_cm-1": 278, "symmetry": "B3 (∥ a)", "relative_intensity": 100, "raman_active": true, "kinetic_energy": "P 85%"}, {"frequency_cm-1": 317, "symmetry": "B2 (∥ b)", "relative_intensity": 51, "raman_active": true, "kinetic_energy": "P 96%"}, {"frequency_cm-1": 321, "symmetry": "B1 (∥ c)", "relative_intensity": 13, "raman_active": true, "kinetic_energy": "P 65%, As 35%", "motion": "stretches As–P"}, {"frequency_cm-1": 327, "symmetry": "A", "relative_intensity": null, "raman_active": true, "kinetic_energy": "P 86%", "motion": "stretches As–P"}, {"frequency_cm-1": 362, "symmetry": "B2 (∥ b)", "relative_intensity": 31, "raman_active": true, "kinetic_energy": "P 80%, As 19%", "motion": "stretches As–P"}, {"frequency_cm-1": 365, "symmetry": "B3 (∥ a)", "relative_intensity": 3, "raman_active": true, "kinetic_energy": "P 81%, As 19%", "motion": "stretches As–P"}]}, "structure": {"cell": {"a": 4.594, "b": 7.627, "c": 8.175}, "sites": [["Cd", "4a", 0.1351, 0, 0.25], ["As", "4b", 0.25, 0.5579, 0], ["P", "4c", 0, 0.25, 0.6711]], "relaxed_in": "r²SCAN", "starting_structure": "a calculated one from the Materials Project"}, "ground_state": {"method": "r²SCAN", "program": "dft", "energy_above_hull_meV_per_atom": 30, "magnetic_order": "none"}, "notes_on_the_results": {"notes": ["The Born charges, as means over directions and each element's atoms, are 2.32 for Cd, −1.00 for As and −1.32 for P. A line's dipole needn't follow from the mean Born charges, since their principal values run from 0.90 to 3.30 for Cd, from −2.00 to −0.41 for As and from −2.04 to −0.78 for P.", "The remaining notes are on the crystal's structure and ground state.", "At its size, the gap in r²SCAN is typically 20 to 40% too narrow, by our tests, and can be under half the real one."]}, "run_times": {"this_property": ["r²SCAN DFPT Γ-point phonons, permittivity and Born charges with their ground state (6 atoms, 160 k-points, 640-point k-mesh for the density and further k-points of its own for the field's response): 50 s on 16 vCPUs (AMD EPYC)."]}}